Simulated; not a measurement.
{"formula": "KH2F3", "space_group": "C2/c", "property": "relaxed structure and formation energy", "method": {"name": "r²SCAN", "program": "dft", "known_error": "On oxides and halides in our tests, it missed measured formation enthalpies by 0.07 eV per atom and volumes by 1% on average. Its competing phases and elements may have used any of our builds. Put on one zero, their energies agreed within 0.13 meV per atom in nine of ten, but about one magnetic run in fifty ended in another state."}, "notes": ["The hull is built from a list of measured and predicted phases of these elements, in the same method. Most of those were relaxed by a learned potential and then loosely by DFT, which in a few left the potential's cell as it was.", "The formation energy leaves out zero-point energy, which matters with so much hydrogen.", "A label such as F1 counts that element's sites, in the structure's order.", "The formation energy is relative to bcc K, H₂ molecules and F₂ molecules.", "The gap of a halide in r²SCAN is typically 25 to 35% too narrow, by our tests."], "caution": "Some of these results are doubtful; see the notes after them.", "values": {"formation_energy_eV_per_atom": -2.192, "energy_above_hull_meV_per_atom": 10, "cohesive_energy_eV_per_atom": 3.55, "band_gap_eV": 8.2, "gap_is_direct": false, "least_direct_gap_eV": 8.29, "density_g_per_cm3": 2.26, "volume_Å3_per_atom": 12.02, "magnetic_order": "none", "dimensions_of_bonding": 3, "is_polar": false, "nearest_neighbours_Å": {"H–F": 1.02, "K–F": 2.68}, "neighbours": {"K": "9 F (7 at 2.68 to 2.74 and 2 at 3.12 Å) [1 more F at 3.67 Å]", "H": "2 F at 1.02 and 1.31 Å (173° apart)", "F1": "2 H at 1.31 Å (102° apart) and 3 K (1 at 2.68 and 2 at 3.12 Å)", "F2": "1 H at 1.02 Å and 3 K (1 at 2.71 and 2 at 2.74 Å)"}, "shortest_distances_of_other_pairs_Å": {"K–K": 3.6}, "lowest_mixture_of_other_formulas": [{"formula": "K2(HF)4(HF2)F", "space_group": "P2_1/c", "share_of_atoms": 0.778, "formation_energy_eV_per_atom": -2.137, "structure_is_from": "the Materials Project"}, {"formula": "KHF2", "space_group": "I4/mcm", "share_of_atoms": 0.222, "formation_energy_eV_per_atom": -2.428, "structure_is_from": "the Materials Project"}], "energy_above_that_mixture_meV_per_atom": 9}, "measured": ["Measured on KF(HF)2 (phase not stated): density 2.06 g/cm³.", "Measured on KF(HF)2 (phase not stated): formation enthalpy -296.7 kcal/mol, or -2.144 eV/atom (298 K).", "Measured on KF(HF)2 (phase not stated): formation enthalpy -296.7 kcal/mol (298 K)."], "structure": {"cell": {"a": 8.322, "b": 6.351, "c": 6.056, "beta": 115.63}, "sites": [["K", "4e", 0, 0.1533, 0.25], ["H", "8f", 0.1348, 0.3986, 0.8059], ["F", "4e", 0, 0.7313, 0.25], ["F", "8f", 0.228, 0.4875, 0.3348]], "relaxed_in": "r²SCAN", "before_relaxation": {"source": "a calculated one from the Alexandria database", "space_group": "C2/c", "cell": {"a": 8.394, "b": 6.422, "c": 7.791, "beta": 122.1}, "sites": [["K", "4e", 0, 0.1009, 0.25], ["H", "8f", 0.14, 0.4351, 0.807], ["F", "4e", 0, 0.6867, 0.25], ["F", "8f", 0.2471, 0.4542, 0.3502]]}}, "notes_on_the_results": {"notes": ["DFT reaches this structure both by itself and after a learned potential has taken the relaxation's first steps. No distortion of lower symmetry was looked for, except any that an order of spins or orbitals brings, so the crystal may be unstable against one.", "The crystal's relaxation moved far from the starting structure.", "The crystal lies 10 meV per atom above another structure of this formula, one built by analogy with a form of CsH₂F₃, in space group P2_12_12_1. That structure has a formation energy of −2.202 eV per atom and 12.3 Å³ per atom, and is listed with 48 atoms in its primitive cell. On its own mesh of k-points, that structure's gap is 8.2 eV in r²SCAN.", "No moments survive from a start with parallel spins.", "The band gap is indirect, from the zone-boundary point k = (1, 0, 0) to Γ. The least direct gap lies at Γ. Here k is in the reciprocal axes of the conventional cell."]}, "run_times": {"relaxation_and_ground_state": ["The learned potential PET-MAD, first guess at the structure, which DFT may not use (12 atoms): 16 s on 4 vCPUs (AMD EPYC).", "r²SCAN single point, 3 runs (12 atoms): from 7 s (60 k-points, spin-polarised) to 19 s (294 k-points) on 4 vCPUs (Intel Xeon), summing to 34 s.", "r²SCAN relaxation, 3 runs (12 atoms): from 10 s (45 k-points, 2 steps) to 22 s (36 k-points, 10 steps) on 4 vCPUs (Intel Xeon), summing to 46 s.", "r²SCAN single point with band energies, 2 runs (12 atoms, 60 k-points): 12 s (bands at 14 k-points) and 14 s (bands at 115 k-points) on 4 vCPUs (Intel Xeon).", "Together these used 8.1 vCPU-minutes."]}}